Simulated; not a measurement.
{"formula": "ZrCu8In3", "space_group": "P3m1", "property": "orbital make-up of the electronic states", "method": {"name": "r²SCAN, with Löwdin's projections of the states", "program": "our DFT code", "known_error": "In our tests on 61 crystals, our DFT code and VASP agreed within 0.05 eV on a centre and 1 point on a share nine times in ten, but another choice of orbitals often changes a share by 10 to 60% of itself, and typically moves a centre by 0.1 eV, or by 0.3 for an early metal's d and 0.7 for a metal's p."}, "notes": ["Our DFT code projects the states on free atoms' orbitals, made orthogonal by Löwdin's method, and our own script averages over energy, so counts and shares are approximate.", "A shell's centre is the mean energy of the middle 80% of its filled states, over all its element's atoms, and its marks are the means around their 10% and 90% points. Its count includes its share of the bonds, so a formally empty shell has one too.", "Energies are from the Fermi level, and states are counted down to −12 eV, or −17 for Zr 4d, In 5s and In 5p. A shell may have gaps between its marks, so its centre is a mean and needn't be a level. Weight in a distant band can pull a mark far out, and the centre too.", "Densities of states are of both spins, and are converged to about 5%, except beside narrow peaks and in dips. Those at the Fermi level are averaged over about 0.1 eV, so beside a steep edge they take in its tail.", "The rest of the states lies in shells that aren't named, such as most elements' outer s, or in no orbital, as between the atoms. Most metals' empty p shells aren't projected on, so their neighbours' counts and shares take in part of that weight.", "These states are calculated without spin–orbit coupling, which would split In 5p."], "values": {"filled_shells": {"Zr 4d": {"electrons_per_atom": 3.2, "centre_eV": -2.7, "lower_mark_eV": -5.8, "upper_mark_eV": -0.4}, "Cu 3d": {"electrons_per_atom": 9.7, "centre_eV": -3.37, "lower_mark_eV": -4.6, "upper_mark_eV": -2.2}, "In 5s": {"electrons_per_atom": 1.2, "centre_eV": -6.25, "lower_mark_eV": -9.4, "upper_mark_eV": -1.4}, "In 5p": {"electrons_per_atom": 2.6, "centre_eV": -3.91, "lower_mark_eV": -7.7, "upper_mark_eV": -0.8}}, "states_at_the_fermi_level_per_eV_per_atom": 0.32, "mean_states_per_eV_per_atom_in_ranges_from_the_fermi_level": {"−1.5 to 0 eV": 0.4, "−0.3 to 0 eV": 0.28, "0 to 0.3 eV": 0.36, "0 to 1.5 eV": 0.48}, "shares_at_the_fermi_level_percent": {"Zr 4d": 28, "In 5p": 24, "Cu 3d": 18, "In 5s": 6, "the rest": 24}, "states_at_the_fermi_level_per_eV_per_atom_of_its_element": {"Zr 4d": 1.09, "Cu 3d": 0.086, "In 5s": 0.079, "In 5p": 0.31}}, "structure": {"cell": {"a": 4.975, "c": 8.198}, "sites": [["Zr", "1a", 0, 0, 0], ["Cu", "1b", "1/3", "2/3", 0.0712], ["Cu", "1b", "1/3", "2/3", 0.5656], ["Cu", "3d", 0.1642, 0.8358, 0.3184], ["Cu", "3d", 0.5007, 0.4993, 0.8185], ["In", "1a", 0, 0, 0.6324], ["In", "1c", "2/3", "1/3", 0.13], ["In", "1c", "2/3", "1/3", 0.5061]], "relaxed_in": "r²SCAN", "starting_structure": "a calculated one from the Alexandria database"}, "ground_state": {"method": "r²SCAN", "program": "our DFT code", "energy_above_hull_meV_per_atom": 21, "magnetic_order": "none"}, "notes_on_the_results": {"notes": ["Within 1.5 eV of the Fermi level the density of states, per eV and atom and averaged over about 0.1 eV, is highest (0.69) at +1.05 eV. It stays above half of that from +0.18 to +1.38 eV. Within 1.5 eV of the Fermi level it is lowest (0.22) at −0.30 eV.", "The remaining notes are on the crystal's structure and ground state.", "The crystal lies 21 meV per atom above another structure of this formula, one from Alexandria in space group R3m."]}, "run_times": {"this_property": ["Our DFT code, r²SCAN single point with density of states (12 atoms, 320 k-points, 1,800-point k-mesh for the density of states): 62 s on 16 vCPUs (Intel Xeon)."]}}